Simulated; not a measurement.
{"formula": "SrCr2F6", "space_group": "C2/m", "property": "band gap", "method": {"name": "HSE06, without phonons or spin–orbit coupling", "program": "dft", "known_error": "In our tests on 44 magnetic insulators of 3d metals, HSE06 missed the measured gap, mostly an edge of absorption, by 0.7 eV on average, and was usually too wide."}, "notes": ["Whether the gap is direct is judged in the zone of the magnetic cell, which is twice as large as the crystal's primitive cell and folds its bands.", "Excitations within a partly filled d shell can absorb light far below this gap.", "The remaining notes are on the crystal's structure and ground state.", "r²SCAN+U can choose the wrong magnetic order, or give one to a crystal that really has none."], "caution": "The crystal's structure or ground state is in some doubt; see the notes after the results.", "structure": {"cell": {"a": 5.936, "b": 9.096, "c": 5.14, "beta": 94.42}, "sites": [["Sr", "2a", 0, 0, 0], ["Cr", "4h", 0, 0.3325, 0.5], ["F", "4i", 0.3561, 0, 0.2876], ["F", "8j", 0.1556, 0.1824, 0.7218]], "relaxed_in": "r²SCAN+U (U = 1 eV on Cr)", "starting_structure": "a calculated one from the Alexandria database"}, "values": {"band_gap_eV": 3.91, "gap_type": "direct", "least_direct_gap_eV": 3.91, "sizes_of_the_largest_moments_within_atomic_spheres_μB": {"Cr": 3.1}}, "ground_state": {"method": "r²SCAN+U", "program": "dft", "energy_above_hull_meV_per_atom": 71, "band_gap_eV": 2.49, "magnetic_order": "antiferromagnetic"}, "notes_on_the_results": {"notes": ["The remaining notes are on the crystal's structure and ground state.", "The lowest calculated mixture of competing phases rests on the fitted energy of Cr, with which that metal's compounds are usually off by 0.1 eV for each of its atoms, and seldom by over 0.3. Alloys and other metal-rich compounds of Cr are left out in r²SCAN+U, and one of them might lower the mixture."]}, "run_times": {"this_property": ["HSE06 single point with band energies (18 atoms, 32 k-points, bands at 1 k-point, spin-polarised): 25 s on 16 vCPUs (Intel Xeon)."]}}